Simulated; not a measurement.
{"formula": "Tl4WF7", "space_group": "C2/m", "property": "relaxed structure and formation energy", "method": {"name": "r²SCAN+U (U = 3 eV on W)", "program": "dft", "known_error": "On oxides and halides with a U in our tests, it missed measured formation enthalpies by 0.03 eV per atom and volumes by 1% on average. Its competing phases and elements may have used any of our builds. Put on one zero, their energies agreed within 0.13 meV per atom in nine of ten, but about one magnetic run in fifty ended in another state."}, "notes": ["The values with spin–orbit coupling rest on a further run, with no atom moved and the spins started along c. All the others leave it out.", "The hull is built from a list of measured and predicted phases of these elements, in the same method. Most of those were relaxed by a learned potential and then loosely by DFT, which in a few left the potential's cell as it was.", "The energies of the metals with a U, and of O₂, F₂ and Cl₂, each have a shift that is fitted to measured formation enthalpies.", "In our tests on fluorides of Cr and Co, the method favoured the metal's higher valence by about 0.2 eV per metal atom, which bears on the energy above the hull.", "A label such as Tl1 counts that element's sites, in the structure's order.", "The formation energy is relative to hcp Tl, W's fitted energy and F₂'s fitted energy.", "Our list of phases has no other structure of this formula, so none was compared.", "Its gap is called direct or indirect in the zone of the magnetic cell, which is twice as large as the crystal's primitive cell and folds its bands.", "The formation energy isn't corrected for spin–orbit coupling.", "The gap in r²SCAN+U may be too narrow, but a U on Mo or W can also open a gap in a crystal that is really a metal.", "The magnetic orders were compared without spin–orbit coupling, which is strong on W, and can change which is lowest.", "r²SCAN+U can choose the wrong magnetic order, or give one to a crystal that really has none."], "caution": "Some of these results are doubtful; see the notes after them.", "values": {"formation_energy_eV_per_atom": -2.1, "energy_above_hull_meV_per_atom": 60, "band_gap_eV": 2.13, "gap_is_direct": false, "least_direct_gap_eV": 2.14, "density_g_per_cm3": 7.59, "volume_Å3_per_atom": 20.67, "magnetic_order": "antiferromagnetic", "kind_of_order_is_decided_in_this_method": true, "net_moment_μB_per_formula_unit": 0.0, "band_gap_with_spin_orbit_eV": 1.91, "dimensions_of_bonding": 3, "is_polar": false, "nearest_neighbours_Å": {"W–F": 2.06, "Tl–F": 2.38}, "neighbours": {"Tl1": "5 F at 2.60 to 3.01 Å [1 more F at 3.43 Å]", "Tl2": "5 F (1 at 2.38, 2 at 2.64 and 2 at 2.80 Å)", "W": "6 F (2 at 2.06, 2 at 2.08 and 2 at 2.09 Å) [WF₆ octahedron]", "F1": "2 W at 2.09 Å (180° apart)", "F2 and F3": "1 W at 2.06 to 2.08 Å and 3 Tl at 2.65 to 3.01 Å", "F4": "4 Tl (1 at 2.38, 1 at 2.60 and 2 at 2.64 Å)"}, "shortest_distances_of_other_pairs_Å": {"Tl–Tl": 3.73, "Tl–W": 3.99}, "lowest_mixture_of_other_formulas": [{"formula": "Tl3WF7", "space_group": "R3m", "share_of_atoms": 0.688, "formation_energy_eV_per_atom": -2.34, "structure_is_from": "Alexandria"}, {"formula": "TlF", "space_group": "Pbcm", "share_of_atoms": 0.292, "formation_energy_eV_per_atom": -1.893, "structure_is_from": "the Materials Project"}, {"formula": "W", "share_of_atoms": 0.021}], "energy_above_that_mixture_meV_per_atom": 60}, "structure": {"cell": {"a": 12.694, "b": 4.182, "c": 10.88, "beta": 120.8}, "sites": [["Tl", "4i", 0.1861, 0, 0.7955], ["Tl", "4i", 0.4041, 0, 0.5957], ["W", "2a", 0, 0, 0], ["F", "2b", 0, 0.5, 0], ["F", "4i", 0.0553, 0, 0.2142], ["F", "4i", 0.1829, 0, 0.0548], ["F", "4i", 0.2062, 0, 0.5691]], "relaxed_in": "r²SCAN+U (U = 3 eV on W)", "before_relaxation": {"source": "a calculated one from the Alexandria database", "space_group": "C2/m", "cell": {"a": 13.346, "b": 4.28, "c": 11.023, "beta": 118.95}, "sites": [["Tl", "4i", 0.1905, 0, 0.8031], ["Tl", "4i", 0.3953, 0, 0.5914], ["W", "2a", 0, 0, 0], ["F", "2b", 0, 0.5, 0], ["F", "4i", 0.0306, 0, 0.2066], ["F", "4i", 0.179, 0, 0.0684], ["F", "4i", 0.2062, 0, 0.5769]]}}, "notes_on_the_results": {"notes": ["DFT reaches this structure both by itself and after a learned potential has taken the relaxation's first steps. No distortion of lower symmetry was looked for, except any that an order of spins or orbitals brings, so the crystal may be unstable against one.", "Through its 5 F, Tl1 shares edges with 2 Tl and 1 W, and corners with 7 Tl (Tl–F–Tl 80 to 120°) and 2 W. Through its 5 F, Tl2 shares edges with 4 Tl, and corners with 5 Tl (Tl–F–Tl 80 to 120°) and 2 W. Through its 6 F, W shares edges with 2 Tl, and corners with 8 Tl and 2 W (W–F–W 180°).", "The lowest calculated mixture of competing phases rests on the fitted energy of W, with which that metal's compounds are usually off by 0.1 eV for each of its atoms, and seldom by over 0.3. Alloys and other metal-rich compounds of W are left out in r²SCAN+U, and one of them might lower the mixture.", "Occupations of the d shells' natural orbitals, out of 1 for each spin, with U = 3 eV on W: W, majority 0.99 × 3, 0.23, 0.20 and minority 0.20, 0.18, 0.09 × 2, 0.08."]}, "run_times": {"relaxation_and_ground_state": ["The learned potential PET-MAD, first guess at the structure, which DFT may not use (12 atoms): 15 s on 4 vCPUs (Intel Xeon).", "r²SCAN+U single point, 11 runs: from 5 s (12 atoms, 30 k-points, light settings) to 21 s (12 atoms, 36 k-points, spin-polarised) on 4 vCPUs (AMD EPYC), summing to 2.0 min.", "r²SCAN+U single point (24 atoms, 18 k-points, spin-polarised, light settings): 13 s on 16 vCPUs (AMD EPYC).", "r²SCAN+U search for the lowest filling of the orbitals (12 atoms, 16 k-points, spin-polarised, light settings): 76 s on 4 vCPUs (AMD EPYC).", "r²SCAN+U relaxation, 6 runs (spin-polarised): from 8 s (12 atoms, 30 k-points, 2 steps) to 43 s (24 atoms, 80 k-points, 5 steps) on 16 vCPUs (AMD EPYC), summing to 2.1 min.", "r²SCAN+U single point with band energies, 4 runs (24 atoms, spin-polarised): from 15 s (18 k-points, bands at 13 k-points) to 52 s (80 k-points, bands at 85 k-points) on 16 vCPUs (AMD EPYC), summing to 2.4 min.", "r²SCAN+U+SOC single point with band energies, 2 runs (24 atoms, 18 k-points): 35 s (bands at 13 k-points) and 37 s (with a search for the band edges over many further k-points) on 16 vCPUs (AMD EPYC).", "Together these used 1.8 vCPU-hours."]}}